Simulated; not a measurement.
{"formula": "C6H6ClN5", "space_group": "P2_1", "property": "spin–orbit splittings at the band edges", "method": {"name": "r²SCAN with spin–orbit coupling", "program": "dft", "known_error": "In our tests on 11 semiconductors with no atom heavier than tellurium, r²SCAN's split-off energies were typically 5% under the measured ones (in Carrier and Wei, arXiv:cond-mat/0403409), while its gaps are usually too narrow, and its spin splittings have had only one test against measurement (Sakano et al., arXiv:1205.3005)."}, "notes": ["The bands, and so the gap, were made self-consistent with spin–orbit coupling, with no atom moved.", "Coordinates of k are in the reciprocal axes of the conventional cell.", "The remaining notes are on the crystal's structure and ground state.", "In a crystal of molecules, the gap in r²SCAN+rVV10 was typically 35 to 45% narrower than by G₀W₀ in our tests."], "values": {"r²SCAN_gap_without_the_coupling_eV": 3.03, "r²SCAN_gap_with_the_coupling_eV": 3.02, "valence_top_at": "Γ", "conduction_bottom_at": "zone-boundary point k = (0.5, 0, 0)", "valence_spin_splitting_meV": 0, "valence_spin_splitting_coefficient_α_eV_Å": "under 0.05", "conduction_spin_splitting_meV": 0, "conduction_spin_splitting_coefficient_α_eV_Å": "under 0.05"}, "structure": {"cell": {"a": 4.749, "b": 7.603, "c": 10.567, "beta": 90.74}, "sites": [["C", "2a", -0.0027, 0, 0.1811], ["C", "2a", 0.0682, 0.1639, 0.136], ["C", "2a", 0.0895, 0.7596, 0.3365], ["C", "2a", 0.1462, 0.9326, 0.2852], ["C", "2a", 0.3587, 0.0333, 0.3421], ["C", "2a", 0.4183, 0.1968, 0.2939], ["H", "2a", 0.0374, 0.723, 0.9448], ["H", "2a", 0.1703, 0.4277, 0.8663], ["H", "2a", 0.2676, 0.1545, 0.773], ["H", "2a", 0.3288, 0.3793, 0.1553], ["H", "2a", 0.4219, 0.7831, 0.6664], ["H", "2a", 0.4755, 0.9845, 0.4233], ["N", "2a", 0.0908, 0.0013, 0.6337], ["N", "2a", 0.1147, 0.1489, 0.7005], ["N", "2a", 0.1232, 0.5226, 0.4429], ["N", "2a", 0.2394, 0.6814, 0.4273], ["N", "2a", 0.274, 0.2564, 0.1927], ["Cl", "2a", 0.4534, 0.615, 0.0886]], "relaxed_in": "r²SCAN+rVV10", "starting_structure": "a measured one from the Crystallography Open Database"}, "ground_state": {"method": "r²SCAN+rVV10", "program": "dft", "energy_above_hull_meV_per_atom": 275, "magnetic_order": "none"}, "notes_on_the_results": {"notes": ["Without the coupling, neither edge is a threefold level that lies clear of the other bands, so no split-off energy is given.", "Spins at the valence edge: the band's two branches lie within 1 meV of each other. Near Γ they have no splitting that is linear in k, or one with a coefficient under 0.05 eV Å. The fit gives about 0.035, which is too small to be resolved here.", "Spins at the conduction edge: the band's two branches lie within 1 meV of each other. Near the zone-boundary point k = (0.5, 0, 0) they have no splitting that is linear in k, or one with a coefficient under 0.05 eV Å."]}, "run_times": {"this_property": ["r²SCAN single point (36 atoms, 30 k-points): 13 s on 4 vCPUs (AMD EPYC).", "r²SCAN single point (36 atoms, 96 k-points): 13 s on 16 vCPUs (AMD EPYC).", "r²SCAN single point with band energies, 2 runs (36 atoms, 30 k-points): 13 s (bands at 40 k-points) and 19 s (bands at 70 k-points) on 16 vCPUs (AMD EPYC).", "r²SCAN+SOC single point with band energies (36 atoms, 30 k-points, with a search for the band edges over many further k-points): 78 s on 16 vCPUs (AMD EPYC).", "Together these used 34 vCPU-minutes."]}}